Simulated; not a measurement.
{"formula": "U3TiGe5", "space_group": "P6_3/mcm", "property": "plasma frequency and Fermi velocity", "method": {"name": "r²SCAN", "program": "The DFT code and BoltzTraP2 26.3.1", "known_error": "In our tests on 28 metals, its plasma frequencies missed the measured ones by 13% in the median and were mostly too high, most of all in the magnets Fe and FeSn, at 1.7 and 2.6 times the measured."}, "notes": ["BoltzTraP2 interpolated the bands from 1708 irreducible k-points. The sums over the Fermi surface are at 300 K, without spin–orbit coupling, averaged over magnetic domains. The plasma frequency is Drude's, unscreened. All electrons are taken to have one mean free path λ, which isn't calculated. Correlations that make electrons heavier are left out.", "In reality an actinide's 5f bands are much changed by spin–orbit coupling and by correlation, which are left out, so these figures are only a rough guide wherever those bands reach the Fermi level.", "These are the figures of the magnetic order that is given, and can change much with that order.", "The remaining notes are on the crystal's structure and ground state.", "A partly filled 5f shell has several states in r²SCAN, and a calculation can end in one that is up to 0.1 eV per atom above the lowest, with another gap and another ranking of the magnetic orders. In our tests, r²SCAN's volumes for metals with moments on uranium ran from 4% too small to 7% too large.", "DFT can miss strong correlation in the 5f bands of uranium, so the real states at the Fermi level may be quite different.", "r²SCAN can give a metal moments that are too large, or that the real one lacks, and can choose the wrong order."], "caution": "The crystal's structure or ground state is in some doubt; see the notes after the results.", "structure": {"cell": {"a": 8.569, "c": 5.746}, "sites": [["U", "6g", 0.3871, 0, 0.25], ["Ti", "2b", 0, 0, 0], ["Ge", "4d", "1/3", "2/3", 0], ["Ge", "6g", 0.7406, 0, 0.25]], "relaxed_in": "r²SCAN", "starting_structure": "a calculated one from the Materials Project"}, "values": {"plasma_frequency_eV": 1.82, "rms_fermi_velocity_1e5_m_per_s": 1.67, "resistivity_times_mean_free_path_1e-16_ohm_m2": 29.6, "lowest_plasma_frequency_eV": 1.51, "highest_plasma_frequency_eV": 2.31, "resistivity_times_mean_free_path_along_best_axis_1e-16_ohm_m2": 22.8, "resistivity_times_mean_free_path_along_worst_axis_1e-16_ohm_m2": 34.9, "spin_polarisation_of_current_percent": -13}, "ground_state": {"method": "r²SCAN", "program": "dft", "energy_above_hull_meV_per_atom": 0, "magnetic_order": "ferrimagnetic"}, "notes_on_the_results": {"notes": ["The plasma frequency is 1.51 eV in the ab plane and 2.31 along c, with a root mean square of 1.82.", "The resistivity times λ is 34.9 × 10⁻¹⁶ Ω m² in the ab plane and 22.8 along c, with a harmonic mean of 29.6.", "The mean plasma frequency is 1.20 eV for the majority spin and 1.37 eV for the minority spin, which add in squares. In these sums the two spins have 0.62 and 0.30 states per eV and atom, with root-mean-square velocities of 1.34 and 2.22 × 10⁵ m/s. With one relaxation time, the current's spin polarisation is 13%, in favour of the minority spin.", "The remaining notes are on the crystal's structure and ground state.", "The ground state's moments on uranium are the spins alone, without the orbital moments that spin–orbit coupling brings. The real moments on uranium, and their order, may be quite different, and in many such metals they vanish.", "In its magnetic order, a distortion strains the crystal by up to 0.3% and shifts atoms by up to 0.02 Å, which is averaged out in the structure that is given."]}, "run_times": {"this_property": ["r²SCAN single point with band energies, 13 runs (18 atoms, 324 k-points, spin-polarised): from 50 s (bands at 44 k-points) to 2.5 min (bands at 320 k-points) on 16 vCPUs (AMD EPYC), summing to 25 min.", "BoltzTraP2, band interpolation and Boltzmann transport, 5 runs (18 atoms): from 5 s (25 bands, 44 irreducible k-points) to 26 s (26 bands, 1,708 irreducible k-points) on 4 vCPUs (AMD EPYC), summing to 53 s.", "Together these used 6.7 vCPU-hours."]}}